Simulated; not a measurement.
{"formula": "V2RuPt", "space_group": "C2/m", "property": "electric field gradients and quadrupole couplings", "method": {"name": "r²SCAN", "program": "dft", "known_error": "These runs use the DFT code's usual PAW data, as the ground state did."}, "notes": ["The gradients are for atoms at rest. Vzz is the tensor's principal value of largest size. A coupling is the size of eQVzz/h, for the isotope's tabulated quadrupole moment Q (Stone, IAEA, INDC(NDS)-0833, 2021).", "Spin–orbit coupling is left out, which can move the gradients at and beside Pt. In our tests it moved some heavy elements' by next to nothing, and Bi's in Bi₂Se₃ by over half.", "We haven't compared a gradient at Pt with measurement, so the known error doesn't cover it.", "The gradients are those of the magnetic state, whose order, uneven filling of the orbitals or slight distortion can give a site a gradient or an asymmetry that the structure's symmetry forbids. Where it makes a site's atoms differ, the largest is given. An NQR line leaves out the hyperfine field of that order, which would split it."], "caution": "Some of these results are doubtful; see the notes after them.", "values": {"sites": {"V": {"Vzz_1e21_V_per_m2": -3.29, "asymmetry": 0.27, "isotope": "51V", "quadrupole_coupling_size_MHz": 4.13, "highest_NQR_line_MHz": 0.879}, "Ru": {"Vzz_1e21_V_per_m2": -2.22, "asymmetry": 0.33, "isotope": "101Ru", "quadrupole_coupling_size_MHz": 24.7, "highest_NQR_line_MHz": 7.25}, "Pt": {"Vzz_1e21_V_per_m2": 7.83, "asymmetry": 0.03, "Vzz_axis": "towards a neighbouring Pt"}}}, "structure": {"cell": {"a": 8.889, "b": 5.648, "c": 4.416, "beta": 98.21}, "sites": [["V", "8j", 0.1001, 0.2412, 0.2045], ["Ru", "4i", 0.1417, 0, 0.7222], ["Pt", "4i", 0.3572, 0, 0.289]], "relaxed_in": "r²SCAN", "starting_structure": "a calculated one from the Alexandria database"}, "ground_state": {"method": "r²SCAN", "program": "dft", "energy_above_hull_meV_per_atom": 39, "magnetic_order": "antiferromagnetic", "kind_of_order_is_decided_in_this_method": false}, "notes_on_the_results": {"notes": ["By Löwdin's projections in the DFT code, Pt's d orbitals hold 8.84 electrons, and dxy + dx²−y² − (dxz + dyz)/2 − dz² is −0.03, with z along the axis of Vzz. These counts move charge from anions to cations, so they compare only between sites with like neighbours, and to about 0.03 electron. A positive imbalance makes Vzz more positive, but uneven p orbitals, which aren't counted, often outweigh it.", "The gradient at Pt is what is left of large parts that cancel.", "At V and Ru, a coarser mesh of k-points may change the gradient by up to a quarter, or by 0.04 × 10²¹ V/m² where it is small.", "The remaining notes are on the crystal's structure and ground state.", "The magnetic order is undecided, since the lowest states are too close to rank with confidence. DFT often gives a metal weak moments that the real one lacks, so this one's may not be real."]}, "run_times": {"this_property": ["r²SCAN single point with electric field gradients (16 atoms, 864 k-points, spin-polarised): 2.8 min on 16 vCPUs (Intel Xeon).", "r²SCAN single point with electric field gradients on a coarser k-mesh as a check (16 atoms, 420 k-points, spin-polarised): 2.3 min on 16 vCPUs (Intel Xeon).", "r²SCAN single point (16 atoms, 432 k-points, spin-polarised): 2.2 min on 16 vCPUs (AMD EPYC).", "Together these used 2.0 vCPU-hours."]}}